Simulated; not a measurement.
{"formula": "ScTi2NiIr2Al3", "space_group": "Amm2", "property": "Bader charges", "method": {"name": "r²SCAN, with Bader's analysis of the density", "program": "our DFT code", "known_error": "In our tests on over 100 crystals, our DFT code's and VASP's mean charges of an element differed by 0.01 e in the median, and by about 0.3 e at most, in perchlorates, where our DFT code's match a calculation with all the electrons."}, "notes": ["Sites are numbered by element in the order of the structure's list, and are given only where an element's atoms differ by 0.05 e or more.", "A Bader charge is not an oxidation state: in a salt it's usually smaller, and in an alloy it also counts how the atoms share the space.", "Our own script averages the atoms' charges, and gives any maximum of the density on a bond between two like atoms of a non-metal or metalloid to those atoms.", "Electrons between the atoms, as in an electride, count as an atom's unless the density has a maximum there.", "The values leave out spin–orbit coupling."], "values": {"mean_charges_e": {"Sc": 1.54, "Ti": 1.46, "Ni": -3.07, "Ir": -2.87, "Al": 1.45}, "charges_of_unlike_sites_e": {"Al1": 1.39, "Al2": 1.48}, "mean_basin_volumes_Å3": {"Sc": 10.1, "Ti": 9.9, "Ni": 24.8, "Ir": 28.1, "Al": 8.8}}, "structure": {"cell": {"a": 3.075, "b": 12.488, "c": 7.137}, "sites": [["Sc", "2a", 0, 0, 0], ["Ti", "4d", 0, 0.1959, 0.4046], ["Ni", "2a", 0, 0, 0.6021], ["Ir", "4e", 0.5, 0.1733, 0.1077], ["Al", "2b", 0.5, 0, 0.3452], ["Al", "4e", 0.5, 0.1317, 0.7308]], "relaxed_in": "r²SCAN", "starting_structure": "a calculated one from the Open Quantum Materials Database"}, "ground_state": {"method": "r²SCAN", "program": "our DFT code", "energy_above_hull_meV_per_atom": 61, "magnetic_order": "none"}, "run_times": {"this_property": ["Our DFT code, r²SCAN single point with Bader charges (9 atoms, 660 k-points): 43 s on 4 vCPUs (AMD EPYC)."]}}